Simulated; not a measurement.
{"formula": "Ga7AlAs8", "space_group": "F-43m", "property": "dielectric response", "method": {"name": "r²SCAN perturbation theory, at 0 K", "program": "dft", "known_error": "In our tests against measurements, in r²SCAN, electronic permittivities of main-group and closed-shell compounds were typically 4% too high (65 crystals), and static ones under 20 were 4% off (85, mostly measured at room temperature)."}, "notes": ["In our tests on crystals that have gaps under 1.5 eV and no Pb or Bi, the electronic permittivity was up to 40% off.", "The indices and the reflectance, at normal incidence, hold well below the gap and above the vibrations, and the polarisability is by Clausius and Mossotti's relation.", "Tensors have x along a and y in the plane of a and b, and a Born tensor is that of the atom at its site's listed position, with a row for each direction of the field. An element's sites are numbered in the structure's order.", "The listed frequencies are harmonic, at Γ and transverse, with each degenerate set given once. Stability away from Γ wasn't calculated.", "The static permittivity is for a cell that keeps its shape, so it leaves out any part from a piezoelectric strain."], "caution": "Some of these results are doubtful; see the notes after them.", "values": {"static_permittivity": 13.1, "electronic_permittivity": 11.1, "ionic_permittivity": 1.98, "refractive_index": 3.34, "principal_refractive_indices": [3.335, 3.335, 3.335], "birefringence": 0.0, "reflectance_below_the_gap": 0.29, "electronic_polarisability_Å3_per_formula_unit": 67.1, "static_permittivity_tensor": [[13.1, 0, 0], [0, 13.1, 0], [0, 0, 13.1]], "electronic_permittivity_tensor": [[11.1, 0, 0], [0, 11.1, 0], [0, 0, 11.1]], "born_charges_e": [{"site": "Ga1", "mean": 2.13}, {"site": "Ga2", "mean": 2.17, "tensor": [[2.2, 0, 0], [0, 2.16, 0.04], [0, 0.04, 2.16]]}, {"site": "Al", "mean": 2.04}, {"site": "As1", "mean": -2.16, "tensor": [[-2.16, 0.02, 0.02], [0.02, -2.16, 0.02], [0.02, 0.02, -2.16]]}, {"site": "As2", "mean": -2.14, "tensor": [[-2.14, -0.01, -0.01], [-0.01, -2.14, -0.01], [-0.01, -0.01, -2.14]]}], "infrared_active_frequencies_cm-1": [67, 90, 211, 234, 242, 251, 262, 361], "permittivity_that_each_adds": [0.0, 0.01, 0.0, 0.0, 0.01, 0.08, 1.59, 0.27], "other_optical_frequencies_cm-1": [63, 64, 82, 210, 220, 223, 235, 247, 255, 256], "highest_polar_longitudinal_frequency_cm-1": 366}, "structure": {"cell": {"a": 11.337}, "sites": [["Ga", "4a", 0, 0, 0], ["Ga", "24g", 0.0002, 0.25, 0.25], ["Al", "4b", 0.5, 0.5, 0.5], ["As", "16e", 0.3751, 0.3751, 0.3751], ["As", "16e", 0.875, 0.875, 0.875]], "relaxed_in": "r²SCAN", "starting_structure": "an ordered model of a disordered alloy, made by putting other elements into a structure from the Materials Project or the Crystallography Open Database and relaxing it with the learned potential PET-OMat"}, "ground_state": {"method": "r²SCAN", "program": "dft", "energy_above_hull_meV_per_atom": 1, "magnetic_order": "none"}, "notes_on_the_results": {"notes": ["The k-mesh may be coarse for the vibrations. It wasn't refined further, since a small error in their forces would change the static permittivity by under 4%.", "The least direct gap is only 1.08 eV in r²SCAN, whose gaps are usually too narrow, so the electronic permittivity and the figures that follow from it may be too large. In our tests r²SCAN's ε∞ was 7% above measurement in GaAs, but 29% in Cu₂O, whose band edge has d states.", "Of the 1.98 that the ions add to the mean permittivity, 1.59 comes from the vibration at 262 cm⁻¹ (kinetic energy 52% Ga and 48% As) and 0.27 from that at 361 cm⁻¹ (81% Al and 18% As). The polar vibrations' mean frequency, weighted by what each adds and taken over inverse squares, is 271 cm⁻¹. That leaves out those under 251 cm⁻¹, which together add only 0.03.", "The lowest optical vibration's kinetic energy is 51% Ga and 49% As, and the highest one's 81% Al and 18% As.", "The remaining notes are on the crystal's structure and ground state.", "At its size, the gap in r²SCAN is typically 20 to 40% too narrow, by our tests, and can be under half the real one."]}, "run_times": {"this_property": ["r²SCAN DFPT Γ-point phonons, permittivity and Born charges with their ground state (16 atoms, 4×4×4 k-mesh, 7×7×7 k-mesh for the density and further k-points of its own for the field's response): 89 s on 16 vCPUs (AMD EPYC)."]}}